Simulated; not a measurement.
{"formula": "Hf2TiAlN", "space_group": "P4/mmm", "property": "magnetic ground state among collinear orders", "method": {"name": "r²SCAN", "program": "dft", "known_error": "On metals with no moment on V to Ni or in an f shell in our tests, it told rightly whether a magnet has a net moment or is an antiferromagnet in 4 of 7, gave moments to 7 of 18 that have no magnetic order, and made weak magnets' moments several times too large. Its competing phases and elements may have used any of our builds. Put on one zero, their energies agreed within 0.13 meV per atom in nine of ten, but about one magnetic run in fifty ended in another state."}, "notes": ["The moments are spins alone, and a site's is that within a sphere whose radius is about 0.4 of its atom's shortest bond.", "The values with spin–orbit coupling rest on a further run, with no atom moved and the spins started along c. All the others leave it out."], "caution": "Some of these results are doubtful; see the notes after them.", "values": {"magnetic_order": "antiferromagnetic", "kind_of_order_is_decided_in_this_method": true, "net_moment_μB_per_formula_unit": 0.0, "site_moments_μB": {"Ti": [0.42, -0.42]}, "with_spin_orbit": {"sizes_of_spin_moments_μB": {"Ti": 0.42}}, "without_it_on_the_same_k_points": {"sizes_of_spin_moments_μB": {"Ti": 0.43}}, "list_of_orders": [{"order": "the ground state's order (spins opposed in all of the Ti–Ti pairs at 4.02 Å and none at 4.45 Å)", "energy_meV_per_magnetic_atom": -45}, {"order": "spins opposed in all of the Ti–Ti pairs at 4.02 Å and half at 4.45 Å", "energy_meV_per_magnetic_atom": -23}, {"order": "spins opposed in all of the Ti–Ti pairs at 4.02 Å and all at 4.45 Å (0.2 μB on Ti)", "energy_meV_per_magnetic_atom": -6.2}, {"order": "parallel spins (0.3 μB on only half of the Ti)", "energy_meV_per_magnetic_atom": -2.1}, {"order": "parallel spins (0.1 μB on Ti)", "energy_meV_per_magnetic_atom": 0}]}, "structure": {"cell": {"a": 4.448, "c": 4.016}, "sites": [["Hf", "2e", 0, 0.5, 0.5], ["Ti", "1a", 0, 0, 0], ["Al", "1c", 0.5, 0.5, 0], ["N", "1b", 0, 0, 0.5]], "relaxed_in": "r²SCAN", "starting_structure": "a calculated one from the Alexandria database"}, "ground_state": {"method": "r²SCAN", "program": "dft", "energy_above_hull_meV_per_atom": 110}, "notes_on_the_results": {"notes": ["By their coarse meshes of k-points, the list's energies can be several meV off.", "Spins are opposed in all of the Ti–Ti pairs at 4.02 Å and in none at 4.45 Å. The spins form alternating (001) layers, 4.0 Å apart. The pairs that N bridges at over 140° are Ti–N–Ti at 4.02 Å (180°), all opposed. Only some starts reach its moments, and DFT often gives such a metal moments that the real one lacks, so this one's may not be real.", "This is the lowest state found from seven collinear starts. The list's distances and energies, per Ti, are from rougher runs with fewer k-points, on the structure relaxed from parallel spins. With the full k-points, and relaxed only where that promised a gain, this state lies 47 meV per Ti below the state that is the list's zero. Relaxing this order promised next to no gain, so its structure is the one to which the parallel start relaxed. The list leaves out the state without moments, which lies at +4.8."]}}